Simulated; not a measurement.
{"formula": "Tl2AlPu3O12", "space_group": "C2/m", "property": "refractive index and optical absorption", "method": {"name": "r²SCAN by independent particles, moved to HSE06's gap, without excitons, local fields, phonons or spin–orbit coupling", "program": "dft", "known_error": "We have no test on magnets, and in our tests on 54 other crystals with direct gaps over 1.2 eV, it missed the refractive index measured below the gap by 3% on average."}, "notes": ["Spin–orbit coupling, which is left out, splits a partly filled f shell, and may change the gap and this spectrum markedly.", "The onsets share the error of HSE06's gap. We have no test on such magnets, and in our tests on four magnetic dioxides of actinides HSE06 missed the measured gap by 0.3 eV on average.", "The remaining notes are on the crystal's structure and ground state.", "A partly filled 5f shell has several states in r²SCAN, and a calculation can end in one that is up to 0.1 eV per atom above the lowest, with another gap and another ranking of the magnetic orders. An order of the 5f electrons can distort a crystal far more here than it really does: in our tests it strained a cubic one by 3.5%.", "r²SCAN puts the filled 5f levels of plutonium too high and the empty ones too low, so the real gap may be much wider than r²SCAN's, as it was by 1.5 to 2 eV in our tests of three dioxides.", "With spin–orbit coupling a gap in r²SCAN is usually too narrow, so it needn't be nearer the real one than the gap without.", "r²SCAN can choose the wrong magnetic order, or give one to a crystal that really has none."], "caution": "Some of these results are doubtful; see the notes after them.", "values": {"refractive_index_at_long_wavelengths": 2.27, "electronic_permittivity": 5.15, "refractive_index_at_589_nm": 2.48, "refractive_index_at_589_nm_by_polarisation": {"along c": 2.31, "perpendicular to the bc plane": 2.39, "along b": 2.73}, "birefringence_at_long_wavelengths": 0.221, "birefringence_at_589_nm": 0.415, "abbe_number": null, "onset_of_direct_absorption_at_1_per_μm_eV": 2.49, "onset_above_band_gap_eV": 0.1, "onset_of_direct_absorption_at_10_per_μm_eV": 2.54, "direct_absorption_at_589_nm_per_μm": 0, "efficiency_of_an_ideal_solar_cell_0.5_μm_thick_by_direct_absorption_percent": 12.3}, "structure": {"cell": {"a": 12.101, "b": 7.765, "c": 7.312, "beta": 119.87}, "sites": [["Tl", "4i", 0.3246, 0, 0.5142], ["Al", "2a", 0, 0, 0], ["Pu", "2c", 0, 0, 0.5], ["Pu", "4e", 0.25, 0.25, 0], ["O", "4i", 0.0538, 0, 0.2871], ["O", "4i", 0.3242, 0, 0.0764], ["O", "8j", 0.1234, 0.1755, 0.0585], ["O", "8j", 0.131, 0.1826, 0.6609]], "relaxed_in": "r²SCAN", "starting_structure": "a calculated one from the Alexandria database"}, "ground_state": {"method": "r²SCAN", "program": "dft", "energy_above_hull_meV_per_atom": 150, "magnetic_order": "ferrimagnetic", "kind_of_order_is_decided_in_this_method": false}, "notes_on_the_results": {"notes": ["Every transition is moved up by 1.40 eV, which makes the least direct gap 2.41 eV, as in HSE06. The band gap in HSE06 is 2.39 eV, and without phonons nothing is absorbed between the two.", "The transition across r²SCAN's least direct gap, at Γ, is forbidden or nearly so: its Kane energy 2|p|²/m is under 0.01 eV. The first transition at that point whose mean Kane energy is 1 eV or more lies 2.72 eV higher.", "Some polarisation reaches 1 per μm at 2.48 eV, and at 3.18 eV all of them do, a spread of 0.71 eV. The first polarisation lies along b and the last at 26° from c, 90° apart.", "Up to 9 eV, the mean ε₂, smoothed by 0.1 eV, has peaks of 2.9 at 2.6 eV, 3.9 at 3.8 eV and 5.5 at 6.9 eV.", "The mean index rises by 0.7109 from 656 to 486 nm, for an Abbe number of 2.1, which doesn't count, since the crystal absorbs at or near those wavelengths.", "Sunlight (AM1.5G) offers 7.6 mA/cm² above the band gap of 2.39 eV, of which a film 500 nm thick on a mirror, with no reflection at its front, absorbs 6.4. With only the radiative loss of a perfect absorber with that gap, a film's efficiency would be 12.3%. That is as uncertain as the absorption near the edge.", "The shift exceeds the gap that it corrects, so the strength of the absorption near the edge is uncertain. Where that absorption is strong, the index is uncertain too, even at long wavelengths. In a magnet one shift for all transitions is crude, and those within an ion's own shell, which colour many such crystals, are missing. With Tl and Pu, spin–orbit coupling could lower the edge by anything from almost nothing to about 1.2 eV, and no value from this spectrum is corrected for that. If p, d or f levels of Tl and Pu form a band edge, spin–orbit coupling mixes them, which can brighten a weak or forbidden transition, though not one that parity forbids, and can shrink the spread between polarisations. r²SCAN misplaces the f levels of Pu, so the transitions from or to them are unreliable.", "The remaining notes are on the crystal's structure and ground state.", "The crystal's relaxation moved far from the starting structure.", "The crystal's relaxation began in space group R-3m with 18 atoms in the primitive cell, and didn't keep that symmetry.", "The ground state's moments on plutonium are the spins alone, without the orbital moments that spin–orbit coupling brings. The real moments on plutonium, and their order, may be quite different, or they may vanish.", "Against the structure on which the magnetic orders were first compared, the lowest one's relaxation strains the crystal by up to 1.2% and shifts atoms by up to 0.73 Å."]}, "run_times": {"this_property": ["HSE06 single point with band energies, 2 runs (18 atoms, 3×3×3 k-mesh, bands at 7 k-points, spin-polarised): 5.1 to 12 min each on 16 vCPUs (Intel Xeon).", "PBEsol+U single point, 2 runs (18 atoms, 2×2×2 k-mesh, spin-polarised): 24 to 28 s each on 4 vCPUs (Intel Xeon).", "PBEsol+U search for the lowest filling of the orbitals (18 atoms, 2×2×2 k-mesh, spin-polarised, light settings): 1.8 min on 4 vCPUs (Intel Xeon).", "r²SCAN single point with independent-particle optics, 2 runs (18 atoms, 135 k-points, spin-polarised): 74 s (1 k-point for the optics, 61 empty bands) and 13 min (97 empty bands, k·p interpolation between the k-points) on 16 vCPUs (Intel Xeon).", "Together these used 8.5 vCPU-hours."]}}